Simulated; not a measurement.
{"formula": "K3YF7", "space_group": "Cm", "property": "magnetic ground state among collinear orders", "method": {"name": "r²SCAN", "program": "dft", "known_error": "On oxides and halides that come out as metals without a U in our tests, it told rightly whether a magnet has a net moment or is an antiferromagnet in 25 of 44, and gave moments to 32 of 38 that have no magnetic order. Its competing phases and elements may have used any of our builds. Put on one zero, their energies agreed within 0.13 meV per atom in nine of ten, but about one magnetic run in fifty ended in another state."}, "notes": ["The moments are spins alone, and a site's is that within a sphere whose radius is about 0.4 of its atom's shortest bond.", "A label such as F3 counts that element's sites, in the structure's order.", "r²SCAN can give a metal moments that are too large, or that the real one lacks, and can choose the wrong order."], "caution": "Some of these results are doubtful; see the notes after them.", "structure": {"cell": {"a": 9.065, "b": 8.683, "c": 6.668, "beta": 130.7}, "sites": [["K", "2a", 0, 0, 0], ["K", "4b", 0.0071, 0.2717, 0.5634], ["Y", "2a", 0.5588, 0, 0.1193], ["F", "2a", 0.3752, 0, 0.2225], ["F", "2a", 0.6824, 0, 0.9285], ["F", "2a", 0.8541, 0, 0.5042], ["F", "4b", 0.1167, 0.255, 0.27], ["F", "4b", 0.3669, 0.1821, 0.8107]], "relaxed_in": "r²SCAN", "starting_structure": "a calculated one from the Alexandria database"}, "values": {"magnetic_order": "ferromagnetic", "kind_of_order_is_decided_in_this_method": false, "net_moment_μB_per_formula_unit": 1.0, "magnetisation_T": 0.059, "site_moments_μB": {"F3": 0.03, "F4": 0.26, "F5": 0.24}, "spin_polarisation_at_fermi_level_percent": -100, "whole_band_gap_of_the_insulating_spin_eV": 7.7, "list_of_orders": [{"order": "parallel spins", "energy_meV_per_magnetic_atom": 0}, {"order": "spins opposed in none of the F4–F5 pairs at 2.81 Å, none of the F5–F5 pairs at 3.16 Å and all of the F4–F4 pairs at 4.53 Å", "energy_meV_per_magnetic_atom": 0.0}, {"order": "spins opposed in none of the F4–F5 pairs at 2.81 Å, all of the F5–F5 pairs at 3.16 Å and none of the F4–F4 pairs at 4.53 Å", "energy_meV_per_magnetic_atom": 1.3}]}, "ground_state": {"method": "r²SCAN", "program": "dft", "energy_above_hull_meV_per_atom": 71}, "notes_on_the_results": {"notes": ["By their coarse meshes of k-points, the list's energies can be several meV off.", "The polarisation is averaged over about 0.1 eV, and is negative since it favours the minority spin.", "The magnetic order is undecided, since the lowest states are too close to rank with confidence. One of them has opposed spins and no net moment, and the values are for another.", "This is the lowest state found from 19 collinear starts. The list's distances and energies, per magnetic atom, are from rougher runs with fewer k-points, on the structure relaxed from parallel spins. With the full k-points, and relaxed only where that promised a gain, the best other state lies within 0.1 meV per magnetic atom of it. The list leaves out further states, from +2.2 up. The atoms that count as magnetic here are 4/7 of the F.", "The ground state's Fermi level lies about 0.3 eV below a gap of about 6.7 eV, with 1 hole between them for every 11 atoms. It is a half-metal, with its gap in the majority spin. The crystal's carriers and moments are those of holes in its anions' p bands. A functional without exact exchange spreads such holes too far, and so can a hybrid on the same symmetric structure. A real crystal would probably trap them, on single anions or in bonds between two, and not be a magnetic metal."]}}